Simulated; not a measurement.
{"defect": "a dangling bond on Ge, backed by two Ge and one O", "passivant": "OH", "place": "0.8 Å into the Ge from interface 1, the upper (001) face of Ge under Al₂O₃", "stack": "Al₂O₃ on Ge(001)", "series": ["one dangling bond's passivants (at H102, a dangling bond on Ge, backed by two Ge and one O) in a stack of Al₂O₃ on Ge(001), by the passivant", "OH on the dangling bonds in a stack of Al₂O₃ on Ge(001)"], "model": "The clean cell has 242 atoms and is 11.4 × 11.4 Å in the plane. It repeats 17 Å of Ge and 13 Å of amorphous Al₂O₃, with no vacuum. The cell is a periodic stack of 17 Å of Ge(001), at its own r²SCAN lattice in the plane, and 13 Å of amorphous Al₂O₃, of about 3.1 g/cm³. The channel's two faces have 25 Ge–O and 4 Ge–H bonds, and 2 Ge–Ge between their own atoms. The film has just enough oxygen to close every shell. The learned potentials NEP89 and PET-MAD melted the film and cooled it over about 140 ps, with restraints that kept the faces' chosen bonds, the layers and a small dipole, and kept it from crystallising. It was chosen from several such quenches for a clean gap and a weak field in the channel, in r²SCAN. r²SCAN made and undid 12 defects in it, to let it settle, and relaxed its atoms and its period. A real interface has many local structures, and this is only one model. ", "method": "Plane-wave PAW DFT in our DFT code, with waves that fade out about a cutoff of 510 eV and end at 561, the one k-point (¼, ¼, ¼) and 0.01 eV of Gaussian smearing. The meta-GGA r²SCAN and the screened hybrid HSE06 each relaxed all the atoms, at a fixed lattice. The learned potential PET-MAD, which knows no charge, relaxed 11 starts of the bare defect and 54 with the passivant, and proposed their forms. Rough neutral single points, and then the relaxed states' orbitals, suggested which charges could be stable with the Fermi level between about -1.6 and 2.5 eV on HSE06's scale below. No charge past ±4 was tried, nor past ±2 in a cell that differs from the clean one only by an O atom or an added H. r²SCAN relaxed the likeliest forms, and any that were built by rule, with the charge +1, 0 or −1 when bare and 0 with the passivant. In each charge that the passivated one held, it also relaxed any new form among the lowest two that another learned potential found from those forms and 32 or more distortions. For the passivated defect that search had two rounds, whose starts and forms are counted together, repeats included. The second had more and other distortions, and handed up to twice as many forms to r²SCAN. HSE06 relaxed the lowest of them, and further starts. Each charge's lowest state was then solved again with a free spin and a search for lower electronic states. A charge counts only if it stays at the defect, and its periodic images are removed by this study's own solution of Komsa and Pasquarello's model for layered dielectrics. The single points are only of the charges that HSE06 holds. So small a cell can't show a shallow level. A layer's band edges are calculated apart, in the same functional on a k-mesh, and lined up by the potential at its inner atoms. They are the bulk material's, and lack a thin layer's confinement, though a monolayer's are those of the lone sheet. A crystal's have r²SCAN's shift from spin–orbit coupling, which nothing else has, and a glass's lie in the tails of its bands. No energy has vibrations or temperature.", "known_errors": "Against 10 measured activation energies of H₂'s reaction with dangling bonds and of the H's loss, with zero-point terms, HSE06 was 0.35 eV off on average (16% of their size). That missed our marks, but beat predicting no change between like cases. The others' mean misses were: HISS 0.36 eV (17%), r²SCAN 0.39 eV (18%). At the Si and Ge of a channel, its barriers counted from H₂ in the gas were on average 0.33 eV too low (21%), and its energies to free an H atom 0.48 eV too high (18%). Some of the measured barriers count from H₂ dissolved in the oxide, which could move that first error by 0.1 eV (6%) either way. Those are all in Si, SiGe, SiC or SiO₂, and no other material's, passivant's or step's energy was checked. r²SCAN's anharmonic X–H stretches were on average 2.6% from 12 measured ones, some of them on free surfaces. That failed our check, as it did no better between like cases than predicting no change. Against 10 measured levels of dangling bonds at Si and SiC under SiO₂, HSE06 was 0.58 eV off on average (28% of the gap). That failed our check, as it did no better between like cases than predicting no change. On Si its +1/0 levels were on average 0.31 eV too low (28%), and its 0/−1 levels 0.13 eV too high (12%). On SiC those of a C adatom over a second-layer C, which may not be the measured centre, were 2.01 eV too high (62%). Against 46 measured levels of main-group defects in bulk crystals, placed in the middle of such stacks' channels, HSE06 gave a value for 43, and was 0.13 eV off on average (7% of the gap). That missed our marks, but beat predicting no change between like cases. Against 24 measured levels of transition metals placed likewise, HSE06 was 0.18 eV off on average (13% of the gap). That passed our check. Against 9 measured levels in insulators, which are less surely assigned, HSE06 gave a value for 7, and was 0.54 eV off on average (8% of the insulator's calculated gap), mostly too low. That missed our marks, but beat predicting no change between like cases. Against 36 measured valence offsets at insulators, HSE06 was 0.73 eV off on average (36% of their size), mostly too low. That missed our marks, but beat predicting no change between like cases. HSE06's isotropic hyperfine couplings were a median of 22% from 9 measured ones. That missed our marks, but beat predicting no change between like cases. This stack's HSE06 barrier for holes from Ge into amorphous Al₂O₃, as a mean over its interfaces, is 0.90 eV (28%) under one laboratory's measurement. A 4×4 k-mesh moved r²SCAN's formation energies of seven defects by up to 0.03 eV (about 1%) in a stack on Si that is 12 Å wide, and a Si vacancy's by 0.18 eV (about 5%) in one of 11 Å. The search for forms had one round unless the method says two, and it can miss a lower one, above all in a glass. After one round, a harder search put some charge over 0.1 eV lower in r²SCAN in 18 of 70 random defects, by 0.55 eV on average (19% of those formation energies) and up to 1.3. After two, a third round did so in 8 of 50 others, by 0.47 eV on average (23% of those formation energies) and up to 1.0. A state with fewer than two unpaired electrons had our DFT code's light search for lower electronic states, and its standard one lowered none of 180 such states. In 139 defects, VASP's r²SCAN levels on the same structures differed by 0.02 eV on average (0.8% of the first layer's HSE06 gap). In 73 cases drawn at random, a wider search from another seed found a passivated form over 0.1 eV lower in r²SCAN for 21, by up to 3.44 eV (74% of its binding energy). In 69 cases, VASP's r²SCAN binding energy on the same structures differed by 0.03 eV on average (0.5%).", "notes": ["The stack was built round an H atom at this site, so a larger passivant may have less room than one that was there as the insulator grew.", "In each charge the search preferred forms in which the passivant stays as a cap on that atom. One with other bonds can be lower.", "In HSE06 the passivant isn't only a cap, as it also bonds to other atoms: in charge 0, Al133. Such a charge's energies aren't those of one bond.", "Bare: At a level outside the gap of Ge, one of the two charges would in time give its carrier to those bands. It stays at the defect here, since this thin cell's gap is wider or its own atoms hold it.", "With the passivant: No other charge was run, as no form had an orbital at the defect that could take one in that range. This cell can't show a shallow level."], "conventions": "Edges, levels and orbitals count from each functional's own valence edge of Ge, where that layer comes nearest to the bare defect. A built-in field makes that edge vary with depth, which moves any energy that changes the charge. A binding energy is what it takes to remove the passivant, and a reaction energy is negative where passivation gives energy off. An energy at an edge or at mid-gap has the Fermi level there in Ge, and each defect in its lowest held charge. Atoms keep their numbers in the clean stack, added ones follow those, and z runs across the layers. Each near atom is at its periodic image nearest the defect, so a bond may cross the cell's edge. An IAO charge is an atom's charge in our DFT code's intrinsic atomic orbitals.", "band_edges_eV": {"HSE06": {"Ge": {"valence": 0.0, "conduction": 0.67}, "amorphous Al₂O₃": {"valence": -2.28, "conduction": 3.16}}, "HISS": {"Ge": {"valence": 0.0, "conduction": 0.93}, "amorphous Al₂O₃": {"valence": -2.7, "conduction": 3.81}}, "TASK": {"Ge": {"valence": 0.0, "conduction": 0.73}, "amorphous Al₂O₃": {"valence": -1.81, "conduction": 4.3}}, "r²SCAN": {"Ge": {"valence": 0.0, "conduction": 0.26}, "amorphous Al₂O₃": {"valence": -1.65, "conduction": 2.72}}, "G₀W₀ from HSE06, in the bulk crystal, on HSE06's scale, with no like correction to the defect's levels": {"known_error": "G₀W₀'s edges aren't shown to be better than the hybrids'.", "Ge": {"valence": -0.51, "conduction": 0.27}}}, "binding_energy_eV": {"against a free OH radical": {"with both in charge 0": {"HSE06": 4.09, "HISS": 4.25, "r²SCAN": 4.19}, "at the valence edge": {"HSE06": 4.09, "HISS": 4.25, "r²SCAN": 4.1}, "at mid-gap": {"HSE06": 3.86, "HISS": 4.09, "r²SCAN": 3.96}, "at the conduction edge": {"HSE06": 3.52, "HISS": 3.62, "r²SCAN": 3.83}}}, "reaction_energy_at_mid-gap_eV": {"exchanging atoms with O₂ molecules and H₂ molecules": {"HSE06": -3.47, "HISS": -3.86, "r²SCAN": -3.51}, "from H₂O, giving off 1/2 H₂": {"HSE06": -0.85, "HISS": -1.1, "r²SCAN": -1.03}}, "effect on the gap of Ge": {"bare, it has a deep level in the gap; with the passivant, it is neutral across the gap": ["HSE06", "HISS"], "bare, it has the charge −1 across the gap, as a fixed charge or an ionised acceptor; with the passivant, it is neutral across the gap": ["r²SCAN"]}, "lowest_held_charges_as_the_Fermi_level_rises_through_that_gap": {"bare": {"HSE06": ["0", "−1"], "HISS": ["0", "−1"], "TASK": ["−1"], "r²SCAN": ["−1"]}, "passivated": {"HSE06": ["0"], "HISS": ["0"], "r²SCAN": ["0"]}}, "charge_transition_levels_eV": {"bare": {"+1/0": {"HSE06": -0.36, "HISS": -0.29, "TASK": -0.64}, "0/−1": {"HSE06": 0.1, "HISS": 0.31, "TASK": -0.12, "r²SCAN": -0.1}}, "passivated": "No deep level was found."}, "agreement_of_the_functionals": {"spread_of_the_binding_energy_at_mid-gap": "0.23 eV, or 6% of HSE06's binding energy", "all_give_the_reaction_with_the_elements_one_sign": true, "all_give_one_effect_on_the_gap": false}, "bare_at_mid-gap_in_HSE06": [{"charge": "−1", "net_spin_moment_mu_B": 0, "atoms": [{"atom": "Ge91", "bonds_angstrom": {"O99": 2.01, "Ge88": 2.457, "Ge81": 2.457}, "bond_angles_degrees": [98.0, 99.0, 107.8], "iao_charge": 0.19, "iao_charge_in_the_clean_stack": 0.47}], "largest_move_of_a_host_atom_angstrom": {"within 5 Å": 0.41, "beyond": 0.03}, "localised_orbitals": [{"eV": -0.27, "spin": "both", "filling": 1.0, "share_on_the_near_atoms": 0.66, "largest_shares": {"Ge91": 0.29, "Ge88": 0.09, "Ge81": 0.07}}], "included_correction_for_periodic_images_eV": 0.06}], "passivated_in_HSE06": [{"charge": "0", "net_spin_moment_mu_B": 0, "atoms": [{"atom": "O243", "bonds_angstrom": {"H244": 0.961, "Ge91": 1.833, "Al133": 1.908}, "bond_angles_degrees": [102.8, 115.1, 121.3], "iao_charge": -0.73}, {"atom": "H244", "bonds_angstrom": {"O243": 0.961}, "iao_charge": 0.42}, {"atom": "Ge91", "bonds_angstrom": {"O99": 1.823, "O243": 1.833, "Ge88": 2.404, "Ge81": 2.414}, "bond_angles_degrees": [85.7, 99.4, 106.8, 113.3, 114.1, 128.9], "iao_charge": 0.81, "iao_charge_in_the_clean_stack": 0.47}], "new_bonds_angstrom": {"Ge91–O243": 1.83, "Al133–O243": 1.91, "O243–H244": 0.96}, "largest_move_of_a_host_atom_angstrom": {"within 5 Å": 0.39, "beyond": 0.1}, "included_correction_for_periodic_images_eV": 0.0, "near_atoms_angstrom": {"O243": [0.03, -0.18, 0.49], "H244": [-0.92, -0.08, 0.58], "Ge91": [0.89, 0.27, -1.07], "Al133": [1.07, 0.71, 1.81], "O99": [2.03, 1.21, -0.01], "Ge88": [-0.83, 1.6, -2.09], "O182": [-0.38, 0.23, 2.89], "O198": [1.99, -0.82, 2.17], "Ge81": [2.16, -1.55, -2.02], "O206": [1.37, 2.32, 2.32], "O98": [-3.43, 1.33, 0.01], "Ge96": [-2.46, 2.75, -0.6], "O223": [0.36, -2.85, 2.42], "Al161": [0.13, -1.36, 3.53], "Al237": [2.12, -2.71, 1.96], "Ge80": [-2.17, -0.05, -3.33], "Ge92": [3.2, 2.55, -0.52], "Al242": [-1.25, 1.55, 3.77], "O130": [-2.9, 1.68, 2.8], "Ge75": [0.67, 3.02, -3.36], "Ge76": [3.55, -0.04, -3.37]}}], "hydrogen's_vibrations_in_r²SCAN": {"charge": "0", "stretches_with_only_that_bond's_atoms_moving_per_cm": [{"bond": "O243–H244", "length_angstrom": 0.965, "with_H": {"harmonic": 3769, "anharmonic_fundamental": 3594}, "with_D": {"harmonic": 2744, "anharmonic_fundamental": 2650}}]}, "higher_forms_with_the_passivant": {"charge 0": {"r²SCAN": [{"eV_higher": 0.04, "net_spin_moment_mu_B": 0, "new_bonds_angstrom": {"Ge91–O243": 1.84, "Al133–O243": 1.93, "O243–H244": 0.97}}, {"eV_higher": 0.29, "net_spin_moment_mu_B": 0, "new_bonds_angstrom": {"Ge91–O243": 1.84, "O100–Al199": 2.18, "Al133–O243": 1.91, "O243–H244": 0.97}, "broken_bonds_angstrom": {"O101–Al237": 2.89, "O134–Al199": 3.51, "Al161–O198": 2.72}}]}}, "run_times": ["r²SCAN relaxation in our DFT code, 9 runs (241 to 243 atoms): 102 to 427 s each on 16 vCPUs (AMD EPYC, AMD EPYC 9R45, Intel Xeon).", "search of the defect's forms with the learned potential PET-MAD, 3 runs (241 to 243 atoms): 229 to 383 s each on 16 vCPUs (AMD EPYC).", "r²SCAN single point with a search for lower states in our DFT code, 4 runs (241 to 243 atoms): 150 to 658 s each on 16 vCPUs (AMD EPYC, Intel Xeon).", "r²SCAN rough single points on the proposed forms in our DFT code, 4 runs (241 to 243 atoms): 81 to 286 s each on 16 vCPUs (AMD EPYC, Intel Xeon).", "HSE06 relaxation in our DFT code (242 atoms): 231 s on 32 vCPUs (AMD EPYC).", "HSE06 single point with a search for lower states in our DFT code, 2 runs (242 to 243 atoms): 47 to 51 s each on one H100.", "HSE06 relaxation in our DFT code, 4 runs (241 to 243 atoms): 19 to 28 s each on one H100.", "HSE06 single point with a search for lower states in our DFT code, 3 runs (241 atoms): 44 to 47 s each on one H200.", "HISS single point with a search for lower states in our DFT code, 2 runs (241 atoms): 62 to 65 s each on one H100.", "HISS single point with a search for lower states in our DFT code, 2 runs (241 to 242 atoms): 70 to 83 s each on one H200.", "TASK single point with a search for lower states in our DFT code, 4 runs (241 to 242 atoms): 160 to 473 s each on 16 vCPUs (AMD EPYC).", "relaxations with a learned potential, and not DFT, 2 runs (243 atoms): 8 to 12 s each on one shared H100.", "r²SCAN relaxation in our DFT code, 4 runs (243 atoms): 13 to 17 s each on one H100.", "HISS single point with a search for lower states in our DFT code (243 atoms): 1,735 s on 32 vCPUs (AMD EPYC).", "r²SCAN displacements of hydrogen in our DFT code (243 atoms): 776 s on 16 vCPUs (Intel Xeon)."]}